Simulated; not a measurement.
{"formula": "SrLa2P2N6", "space_group": "P-1", "property": "relaxed structure and formation energy", "method": {"name": "r²SCAN", "program": "dft", "known_error": "On compounds other than oxides and halides in our tests, it missed measured formation enthalpies by 0.06 eV per atom and volumes by 1.6% on average. Its competing phases and elements may have used any of our builds. Put on one zero, their energies agreed within 0.13 meV per atom in nine of ten, but about one magnetic run in fifty ended in another state."}, "notes": ["A learned potential took the relaxation's first steps, and DFT finished it. No distortion of lower symmetry was looked for, except any that an order of spins or orbitals brings, so the crystal may be unstable against one.", "The hull is built from a list of measured and predicted phases of these elements, in the same method. Most of those were relaxed by a learned potential and then loosely by DFT, which in a few left the potential's cell as it was.", "A label such as N1 counts that element's sites, in the structure's order.", "Our list of phases has no other structure of this formula, so none was compared.", "The gap in r²SCAN is typically 20 to 30% too narrow, by our tests."], "structure": {"cell": {"a": 5.476, "b": 5.947, "c": 6.585, "alpha": 112.01, "beta": 95.92, "gamma": 115.81}, "sites": [["Sr", "1a", 0, 0, 0], ["La", "2i", 0.2547, 0.4295, 0.6726], ["P", "2i", 0.3324, 0.7738, 0.2626], ["N", "2i", 0.2044, 0.5124, 0.3176], ["N", "2i", 0.207, 0.9748, 0.3478], ["N", "2i", 0.4708, 0.2094, 0.8932]], "relaxed_in": "r²SCAN", "before_relaxation": {"source": "a calculated one from the Alexandria database", "space_group": "P-1", "cell": {"a": 5.475, "b": 6.041, "c": 6.562, "alpha": 111.99, "beta": 96.52, "gamma": 115.16}, "sites": [["Sr", "1a", 0, 0, 0], ["La", "2i", 0.2505, 0.4227, 0.6719], ["P", "2i", 0.334, 0.7716, 0.2649], ["N", "2i", 0.2069, 0.5127, 0.3194], ["N", "2i", 0.2072, 0.971, 0.3518], ["N", "2i", 0.4774, 0.2179, 0.8989]]}}, "values": {"formation_energy_eV_per_atom": -1.184, "energy_above_hull_meV_per_atom": 111, "cohesive_energy_eV_per_atom": 5.29, "band_gap_eV": 2.16, "gap_is_direct": true, "least_direct_gap_eV": 2.16, "density_g_per_cm3": 5.01, "volume_Å3_per_atom": 15.42, "magnetic_order": "none", "dimensions_of_bonding": 3, "is_polar": false, "nearest_neighbours_Å": {"P–N": 1.56, "Sr–N": 2.53, "La–N": 2.57}, "neighbours": {"Sr": "6 N (2 at 2.53, 2 at 2.59 and 2 at 2.63 Å) [SrN₆ octahedron, angles 80 to 100°]", "La": "7 N at 2.57 to 2.82 Å [1 more N at 3.55 Å]", "P": "3 N (1 at 1.56, 1 at 1.58 and 1 at 1.60 Å)", "N1": "1 P at 1.60 Å, 3 La (1 at 2.58, 1 at 2.69 and 1 at 2.82 Å) and 1 Sr at 2.59 Å", "N2": "1 P at 1.58 Å, 1 Sr at 2.53 Å and 2 La at 2.57 and 2.62 Å", "N3": "1 P at 1.56 Å, 2 La at 2.60 and 2.76 Å and 1 Sr at 2.63 Å"}, "shortest_distances_of_other_pairs_Å": {"La–P": 3.04, "Sr–La": 3.67, "La–La": 3.72}, "lowest_mixture_of_other_formulas": [{"formula": "La2P3N7", "space_group": "C2/c", "share_of_atoms": 0.373, "formation_energy_eV_per_atom": -1.26, "structure_is_by_analogy": true}, {"formula": "La3PN5", "space_group": "I4/mcm", "share_of_atoms": 0.344, "formation_energy_eV_per_atom": -1.391, "structure_is_from": "OQMD"}, {"formula": "Sr2PN3", "space_group": "Cmce", "share_of_atoms": 0.273, "formation_energy_eV_per_atom": -1.204, "structure_is_by_analogy": true}, {"formula": "LaP", "space_group": "Fm-3m", "share_of_atoms": 0.01, "formation_energy_eV_per_atom": -1.823, "structure_is_from": "the Materials Project"}], "energy_above_that_mixture_meV_per_atom": 111}, "notes_on_the_results": {"notes": ["Through its 6 N, Sr shares edges with 6 La, and corners with 2 La and 6 P. Through its 7 N, La shares edges with 3 Sr, 4 La and 2 P, and corners with 1 Sr, 2 La and 3 P. Through its 3 N, P shares edges with 2 La, and corners with 3 Sr and 3 La.", "The formation energy is relative to fcc Sr (ferromagnetic in r²SCAN, unlike the real metal; the moments lower that metal by about 8 meV per Sr atom), double hcp La, black P (measured enthalpies usually start from red P or else from white P, which lies higher) and N₂ molecules.", "No moments survive from a start with parallel spins.", "The band gap is direct, at Γ."]}, "run_times": {"relaxation_and_ground_state": ["The learned potential PET-MAD, first guess at the structure, which DFT may not use (11 atoms): 12 s on 4 vCPUs (AMD EPYC).", "r²SCAN single point (11 atoms, 72 k-points, spin-polarised): 19 s on 4 vCPUs (AMD EPYC).", "r²SCAN single point (11 atoms, 240 k-points): 9 s on 16 vCPUs (AMD EPYC).", "r²SCAN relaxation (11 atoms, 72 k-points, 7 steps): 13 s on 16 vCPUs (AMD EPYC).", "r²SCAN single point with band energies (11 atoms, 64 k-points, bands at 202 k-points): 10 s on 16 vCPUs (AMD EPYC).", "r²SCAN single point with band energies (11 atoms, 64 k-points, bands at 22 k-points): 10 s on 4 vCPUs (AMD EPYC).", "Together these used 11 vCPU-minutes."]}}